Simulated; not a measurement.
{"formula": "KF", "space_group": "Fm-3m", "property": "the elastic constants, and the bulk, shear and Young's moduli", "method": {"name": "small strains, starting from the crystal as relaxed in vdW-DF-cx", "program": "VASP 6.6.1", "run_in": "vdW-DF-cx", "as_run": ["VASP strained the relaxed crystal, in vdW-DF-cx."], "in_general": "The cell is strained slightly along each independent direction, its atoms are relaxed, and the elastic constants are read from the stresses, in the ground state's own method and magnetic order. The moduli are Hill's means for a dense polycrystal at 0 K. They say how a perfect crystal gives at first, and nothing of when it yields or breaks. Our DFT code, VASP or ABINIT gives the forces and stresses, and our own scripts fit the constants to them. Outside our DFT code they also relax the atoms, and they correct VASP's stress for its cutoff."}, "notes": ["VASP strained the relaxed crystal, in vdW-DF-cx."], "structure": {"cell": {"a": 5.352}, "sites": [["K", "4a", 0, 0, 0], ["F", "4b", 0.5, 0.5, 0.5]], "relaxed_in": "vdW-DF-cx", "starting_structure": "a measured one from the Crystallography Open Database"}, "values": {"bulk_modulus_in_GPa": 30, "shear_modulus_in_GPa": 17, "Young's_modulus_in_GPa": 43}, "notes_on_the_results": {"notes": ["Elastic constants in GPa (atoms relaxed under strains of about 1%): C₁₁ = 66.4, C₁₂ = 11.5, C₄₄ = 12.6.", "A polycrystal, by Hill's mean: bulk modulus 29.8 GPa, shear modulus 17.3 GPa, Young's modulus 43.5 GPa, Poisson's ratio 0.26."]}, "run_times": {"this_calculation": ["The learned potential PET-OMat, finite-difference Hessian to precondition DFT's relaxation, 2 runs (2 atoms): 1 s each on 4 vCPUs (AMD EPYC).", "VASP, vdW-DF-cx relaxation in a fixed cell for the elastic constants, 2 runs (2 atoms, 8×8×8 k-mesh, 1 step): 21 to 25 s each on 16 vCPUs (AMD EPYC).", "Together these used 12 vCPU-minutes."]}}